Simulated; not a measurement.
{"formula": "Na8TiAs4", "space_group": "Fd-3m", "property": "band gap under pressure", "method": {"name": "r²SCAN, from cells of slightly less and more volume with the shape and atoms relaxed, at 0 K", "program": "dft", "known_error": "In our tests of r²SCAN on nine mostly stiff crystals without moments, the gap's dE/d ln V was on average 1.0 eV from the measured one and its dE/dP 7 meV per GPa, though a soft crystal's error per GPa can be many times that."}, "notes": ["The remaining notes are on the crystal's structure and ground state.", "The gap in r²SCAN is typically 20 to 30% too narrow, by our tests."], "values": {"gap_slope_with_pressure_meV_per_GPa": 37.4, "gap_slope_with_log_volume_eV": -1.03, "least_direct_gap_slope_with_log_volume_eV": -3.37, "hydrostatic_bulk_modulus_GPa": 27.5}, "structure": {"origin_choice": 2, "cell": {"a": 13.719}, "sites": [["Na", "16c", 0, 0, 0], ["Na", "48f", 0.4039, 0.125, 0.125], ["Ti", "8a", 0.125, 0.125, 0.125], ["As", "32e", 0.23, 0.23, 0.23]], "relaxed_in": "r²SCAN", "starting_structure": "a calculated one from the Materials Project"}, "ground_state": {"method": "r²SCAN", "program": "dft", "energy_above_hull_meV_per_atom": 0, "band_gap_eV": 1.58, "magnetic_order": "none"}, "notes_on_the_results": {"notes": ["With 2% less and more volume (steps of 0.02 in ln V), and the shape and atoms relaxed, the pressure changes by +0.57 and −0.52 GPa, which is a bulk modulus of 27.5 GPa.", "The r²SCAN gap changes by +21 meV when squeezed and by −20 meV when stretched, so dE/d ln V is −1.03 eV and dE/dP is 37.4 meV per GPa.", "The least direct gap changes by +68 meV when squeezed and by −66 meV when stretched, so its dE/d ln V is −3.37 eV and its dE/dP is 122.8 meV per GPa."]}, "run_times": {"this_property": ["r²SCAN relaxation in a fixed cell, 3 runs (26 atoms, 4×4×4 k-mesh): from 13 s (1 step) to 24 s (4 steps) on 16 vCPUs (AMD EPYC), summing to 57 s.", "r²SCAN single point with band energies, 3 runs (26 atoms, 16 k-points): from 9 s (bands at 17 k-points) to 13 s (bands at 18 k-points) on 16 vCPUs (AMD EPYC), summing to 32 s.", "Together these used 24 vCPU-minutes."]}}